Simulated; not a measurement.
{"material": "amorphous Si₁₄Ge₅Se₈₁", "family": "infrared chalcogenide glasses", "design": {"base": "Se", "second": "Ge", "second_percent": 5, "third": "Si", "third_percent": 14, "fourth": null, "fourth_percent": 0}, "nominal_atomic_percent": {"Ge": 5.0, "Se": 81.0, "Si": 14.0}, "method": "One cell of this glass, which learned potentials quenched from the melt and DFT then relaxed. One cell's values scatter about the glass's. The melts were cooled under a load, which was chosen to bring six trial glasses near their measured densities. So fast a quench leaves more disorder than a real glass has, and the composition may really crystallise or unmix. VASP then calculated the cells in r²SCAN+rVV10 at one k-point, without spin. A cell counts as relaxed if no force is over 0.15 eV/Å. A learned potential proposes how the ions follow a strain or a field, and directions in which it slides are pinned. That can leave one cell's modulus a fifth too high. The moduli are Voigt's averages, an upper bound. Neighbours are counted within 0.4 Å of the sum of their covalent radii but not across four-membered rings, and their means are over the atoms. The mean bond length averages each kind of bond's median. The formation energy is from the elements' crystals and molecules, whose runs had their own cutoff and k-meshes, with no correction. The electrons' responses are plain r²SCAN's. The spectrum is of independent electrons on a finer mesh, with the empty bands raised by HSE06's shift. Tauc's line is fitted where α is 100,000 to 400,000 per cm. The index is at 1550 nm, from that spectrum alone. The index leaves out the defects' absorption, below the Tauc gap or under 0.25 eV in r²SCAN. A nearly gapless cell's index can be a fifth from the others'.", "check_against_measurements": {"summary": "Against measurements on chalcogenide films and glasses, this method's mean error, and its root-mean-square error in a change, were: density 3% low and 4% (32 cases, and 1 with no value); Young's modulus 14% low and 20% (32 cases); index 7% high and 11% (18 cases); dielectric constant κ 4% high and 24% (8 cases, and 2 with no value); Tauc gap 22% low and 29% (27 cases). Over amorphous materials of all sorts, they were 1% high and 2% for 50 bond lengths, and 1% high and 13% for 53 coordination numbers. Between like materials the Tauc gap did no better than predicting no change. There were too few cases to judge dielectric constant κ. No formation energy or thermal conductivity was compared.", "properties": {"density": {"bar": "met", "least_change_taken_as_resolved": "10%"}, "Young's modulus": {"bar": "missed, with an error in a change of 20%, against a bar of 13% and 44% for predicting no change", "least_change_taken_as_resolved": "22%"}, "refractive index": {"bar": "missed, with an error in a change of 11%, against a bar of 3.5% and 22% for predicting no change", "least_change_taken_as_resolved": "13%"}, "mean bond length": {"bar": "missed, with an error in a change of 2.7% among films, against a bar of 2% and 22% for predicting no change", "least_change_taken_as_resolved": "4%"}, "mean coordination number": {"bar": "missed, with an error in a change of 13% (15% among films), against a bar of 10% and 69% for predicting no change", "least_change_taken_as_resolved": "17%"}}, "failed": {"Tauc gap, between like materials": "an error in a change of 29%, against a bar of 9% and 24% for predicting no change"}}, "atoms_in_the_cell": {"Ge": 5, "Se": 81, "Si": 14}, "density_g_per_cm3": 3.879, "youngs_modulus_gpa": 12.165, "mean_coordination": 2.38, "mean_bond_length_angstrom": 2.329, "formation_energy_ev_per_atom": -0.17, "static_dielectric_constant": 6.914, "refractive_index": 2.37, "tauc_gap_ev": 1.765, "bulk_modulus_gpa": 10.419, "shear_modulus_gpa": 4.659, "electronic_dielectric_constant": 5.693, "hse06_gap_between_levels_at_gamma_ev": 2.082, "failures": [], "structure_from_the_learned_potential": {"cubic_cell_side_angstrom": 14.491, "positions_angstrom": {"Ge": [[3.398, 7.023, 4.775], [10.563, 9.69, 3.35], [2.52, 9.362, 2.253], [0.284, 6.887, 13.265], [2.044, 7.062, 8.258]], "Se": [[2.725, 0.281, 10.526], [12.339, 13.323, 12.791], [0.028, 6.724, 7.024], [4.08, 7.192, 7.043], [10.991, 3.511, 6.464], [13.217, 13.337, 6.752], [13.155, 2.459, 1.001], [0.515, 0.814, 11.064], [13.339, 7.991, 11.662], [13.515, 4.769, 4.111], [4.151, 3.047, 7.014], [6.398, 11.319, 5.823], [9.461, 0.307, 5.221], [2.407, 13.927, 8.261], [13.917, 11.802, 8.441], [8.306, 4.977, 0.852], [11.864, 5.763, 1.088], [6.999, 6.609, 14.327], [5.293, 7.771, 3.546], [10.841, 3.856, 12.581], [4.32, 3.446, 4.67], [12.635, 4.762, 9.631], [7.131, 5.279, 7.135], [2.573, 4.875, 4.178], [1.847, 5.08, 9.575], [9.816, 7.406, 7.918], [11.933, 11.187, 9.592], [0.651, 11.554, 11.608], [9.248, 0.306, 11.951], [8.907, 3.261, 13.866], [4.164, 7.832, 1.481], [6.13, 12.792, 13.426], [14.284, 12.167, 3.229], [10.187, 10.723, 1.197], [9.686, 6.332, 4.585], [13.051, 9.774, 6.003], [3.187, 13.83, 13.978], [3.495, 5.028, 13.788], [0.875, 13.912, 0.13], [13.056, 1.075, 4.42], [9.507, 9.519, 7.07], [2.643, 7.002, 12.784], [3.506, 10.414, 12.511], [1.74, 9.151, 9.414], [5.563, 10.461, 13.493], [11.961, 1.0, 9.275], [4.498, 0.285, 2.745], [8.478, 14.033, 8.62], [5.844, 13.335, 11.16], [14.377, 4.577, 12.872], [7.716, 5.123, 4.818], [5.984, 6.83, 10.671], [3.82, 10.007, 10.063], [4.612, 14.143, 7.58], [7.137, 9.264, 6.458], [10.974, 14.214, 1.774], [1.924, 11.615, 5.953], [12.658, 8.712, 3.9], [14.229, 7.726, 0.94], [7.557, 0.412, 3.864], [9.946, 7.302, 10.32], [8.544, 8.114, 13.345], [2.443, 0.236, 3.884], [3.592, 11.462, 2.564], [6.459, 3.073, 7.435], [5.609, 12.046, 8.005], [7.48, 12.897, 2.519], [9.257, 3.214, 9.51], [8.982, 11.262, 11.329], [1.536, 8.363, 4.173], [10.186, 3.169, 3.116], [8.902, 8.039, 3.104], [6.583, 4.631, 11.595], [4.021, 1.185, 0.628], [0.899, 9.756, 0.59], [12.218, 9.601, 12.966], [3.182, 3.219, 12.42], [5.037, 3.225, 10.753], [0.216, 2.821, 7.105], [7.329, 9.947, 10.209], [10.282, 11.678, 4.623]], "Si": [[12.865, 11.387, 11.694], [9.724, 12.481, 2.56], [7.922, 7.933, 11.124], [12.518, 4.153, 14.09], [14.168, 11.713, 5.453], [1.99, 12.468, 3.832], [9.751, 1.013, 9.833], [14.49, 4.799, 8.275], [11.381, 3.128, 8.672], [8.084, 13.275, 10.728], [10.906, 1.072, 3.604], [0.1, 13.571, 12.529], [12.21, 3.959, 2.433], [13.039, 3.077, 5.567]]}}, "structure_relaxed_by_dft": {"cubic_cell_side_angstrom": 14.522, "positions_angstrom": {"Ge": [[3.431, 6.912, 4.749], [10.645, 9.847, 3.348], [2.564, 9.324, 2.261], [0.327, 6.722, 13.346], [2.177, 6.965, 8.231]], "Se": [[2.663, 0.23, 10.617], [12.167, 13.066, 12.319], [0.118, 6.683, 7.04], [4.187, 7.231, 6.988], [10.942, 3.579, 6.623], [13.209, 13.298, 6.807], [12.97, 2.438, 1.172], [0.449, 0.817, 11.051], [13.249, 7.621, 11.782], [13.441, 4.761, 4.202], [4.444, 3.097, 7.022], [6.441, 11.607, 5.976], [9.312, 0.333, 5.325], [2.431, 14.17, 8.261], [14.126, 12.097, 8.61], [8.399, 5.218, 0.787], [11.858, 5.795, 1.18], [7.144, 6.851, 14.23], [5.328, 7.477, 3.41], [10.921, 3.95, 12.665], [4.44, 3.431, 4.652], [12.794, 4.724, 9.718], [7.41, 5.274, 7.416], [2.558, 4.728, 4.323], [1.976, 4.917, 9.477], [9.818, 7.457, 7.681], [12.479, 10.527, 9.396], [0.753, 11.566, 11.629], [9.181, 0.427, 12.144], [8.943, 3.427, 13.898], [4.097, 7.731, 1.414], [5.944, 12.691, 13.605], [14.402, 12.254, 3.24], [10.097, 10.861, 1.207], [9.637, 6.378, 4.373], [13.109, 9.795, 5.909], [2.789, 13.718, 14.033], [3.591, 4.967, 13.711], [0.455, 13.904, 0.037], [12.869, 1.082, 4.487], [9.571, 9.603, 6.89], [2.651, 6.922, 12.759], [3.576, 10.211, 12.489], [1.771, 8.985, 9.482], [5.693, 10.336, 13.38], [11.903, 0.991, 9.377], [4.495, 0.252, 2.512], [8.357, 14.214, 8.816], [5.764, 13.46, 11.395], [14.497, 4.386, 13.129], [7.462, 5.651, 5.081], [5.983, 7.043, 10.764], [3.76, 10.084, 10.021], [4.69, 14.276, 7.767], [7.218, 9.482, 6.212], [10.716, 14.425, 1.795], [1.98, 11.675, 5.982], [12.747, 8.82, 3.816], [14.341, 7.663, 0.962], [7.412, 0.42, 3.93], [9.947, 7.274, 10.087], [8.804, 8.174, 13.162], [2.709, 0.165, 4.021], [3.65, 11.432, 2.523], [6.744, 3.015, 7.356], [5.583, 12.113, 8.197], [7.384, 12.857, 2.742], [9.323, 3.332, 9.714], [8.969, 11.416, 11.41], [1.624, 8.36, 4.224], [10.01, 3.297, 3.308], [9.017, 8.163, 2.978], [6.597, 4.813, 11.604], [3.715, 1.11, 0.461], [0.928, 9.714, 0.603], [12.321, 9.457, 12.932], [3.308, 3.186, 12.29], [5.202, 3.317, 10.653], [0.147, 2.759, 7.107], [7.49, 10.091, 10.079], [10.453, 11.847, 4.624]], "Si": [[13.03, 11.101, 11.523], [9.652, 12.589, 2.606], [8.015, 8.052, 10.994], [12.54, 4.155, 14.249], [14.268, 11.762, 5.458], [2.101, 12.464, 3.842], [9.704, 1.104, 10.015], [0.057, 4.747, 8.274], [11.414, 3.154, 8.806], [8.001, 13.421, 10.927], [10.705, 1.16, 3.704], [14.41, 13.541, 12.393], [12.062, 4.0, 2.562], [12.94, 3.068, 5.653]]}}, "run_times": ["melt and quench on a learned NEP in LAMMPS, and an anneal on PET-MAD-S 1.6, 6 runs (100 atoms): 1,259 to 1,301 s each on 4 vCPUs (AMD EPYC).", "r²SCAN+rVV10 relaxation in VASP, 6 runs (100 atoms): 382 to 1,409 s each on 16 vCPUs (AMD EPYC, Intel Xeon).", "r²SCAN response to a field in VASP, 4 runs (100 atoms): 1,431 to 2,053 s each on 16 vCPUs (AMD EPYC, Intel Xeon).", "r²SCAN+rVV10 force constants in VASP, 4 runs (100 atoms): 406 to 841 s each on 16 vCPUs (AMD EPYC, Intel Xeon).", "r²SCAN+rVV10 elastic constants in VASP, 6 runs (100 atoms): 771 to 1,273 s each on 16 vCPUs (AMD EPYC, Intel Xeon).", "HSE06 levels in VASP, 4 runs (100 atoms): 177 to 357 s each on 16 vCPUs (AMD EPYC).", "r²SCAN optical spectrum in VASP, 4 runs (100 atoms): 474 to 854 s each on 16 vCPUs (AMD EPYC)."]}